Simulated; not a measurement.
{"formula": "In2GeTe4", "space_group": "I-4", "property": "large polarons", "method": {"name": "r²SCAN+rVV10, by Fröhlich's model and Feynman's solution of it, from the band masses, the Born charges and the vibrations at Γ, with the response to a field in r²SCAN", "program": "dft", "known_error": "In our tests on six simple semiconductors and halides, the electrons' coupling lay within 20% of the value that follows from measurements in five (listed by Devreese, arXiv:cond-mat/0004497) and was half of it in CuCl (whose measured phonon we took from memory), and holes, edges of d or f bands and compounds of Pb, Bi or Po weren't tested."}, "notes": ["Spin–orbit coupling is left out. Where an edge is made of the levels of In or Te, other than s levels, it can change that carrier's mass severalfold, and the other values change with the mass.", "Masses are in electron masses, at the polar phonons' energy from each band edge, and α is the Fröhlich coupling. The model leaves out short-range forces, which can trap a carrier whatever its α.", "Here k is in the reciprocal vectors of the cell that is given.", "The remaining notes are on the crystal's structure and ground state.", "Without spin–orbit coupling, a narrow gap in r²SCAN+rVV10 of a compound of Sb, Te, Hg or Tl can be too wide as well as too narrow."], "caution": "Some of these results are doubtful; see the notes after them.", "values": {"electron_frohlich_coupling": null, "electron_polaron_binding_meV": null, "electron_polaron_mass_m_e": null, "hole_frohlich_coupling": null, "hole_polaron_binding_meV": null, "hole_polaron_mass_m_e": null, "mean_longitudinal_polar_phonon_meV": null}, "structure": {"cell": {"a": 6.387, "c": 12.404}, "sites": [["In", "2a", 0, 0, 0], ["In", "2c", 0, 0.5, 0.25], ["Ge", "2b", 0, 0, 0.5], ["Te", "8g", 0.2203, 0.7337, 0.8598]], "relaxed_in": "r²SCAN+rVV10", "starting_structure": "a calculated one from the Open Quantum Materials Database"}, "ground_state": {"method": "r²SCAN+rVV10", "program": "dft", "energy_above_hull_meV_per_atom": 111, "magnetic_order": "none"}, "notes_on_the_results": {"notes": ["A polar vibration is so soft that the coupling depends on small errors in the forces. The lowest polar one lies at 23 cm⁻¹, and its kinetic energy is 83% Te. Adding (2.5 meV)² to the square of each vibration's energy changes the coupling by more than our limit of 8%.", "ε∞ is 10.83 and ε₀ is 20.5, and 1/ε∞ − 1/ε₀, as a mean over directions, is 0.0431. The longitudinal polar modes that screen most lie between 3 and 22 meV. One mean stands for them only roughly. Of all this, only ε∞ counts as a value.", "Electrons, at a point near k = (0, 0, 0.71): the conductivity mass is 0.44, and α uses ⟨√m⟩² = 0.46. Summed over the polar modes, α is 1.25, and with a mean phonon of 9 meV the length √(ħ/2mω) is 31.2 Å. The polaron is bound by 10.9 meV, and its mass is 0.57. None of these numbers for the electrons counts as a value, since they rest on that soft vibration, and since in r²SCAN+rVV10 another valley at the zone-boundary point k = (0.5, 0.5, 0), or a flat stretch of the band, lies within 0.05 eV of their edge, and the model leaves that out.", "Holes, at a point near k = (0.05, 0.37, 0): the conductivity mass is 0.77, and α uses ⟨√m⟩² = 0.82. Summed over the polar modes, α is 1.69, and with a mean phonon of 8 meV the length √(ħ/2mω) is 23.5 Å. The polaron is bound by 14.6 meV, and its mass is 1.1. With the band's anisotropy, the coupling is taken to add to the polaron's mass as α = 1.88 would in a round band. None of these numbers for the holes counts as a value, since they rest on that soft vibration, and since in r²SCAN+rVV10 another valley at the zone-boundary point k = (0.5, 0, 0.5), or a flat stretch of the band, lies within 0.05 eV of their edge, and the model leaves that out.", "In this method a strain lowers the structure's energy, so it is mechanically unstable, and these values are for it undistorted.", "With so narrow a calculated gap, ε∞ and a light band's mass can be far off, and the polarons' values with them."]}, "run_times": {"this_property": ["r²SCAN+rVV10 finite-difference Γ-point phonons with their ground state, 2 runs (7 atoms): 81 s (5×5×5 k-mesh) and 3.5 min (432 k-points) on 16 vCPUs (AMD EPYC).", "r²SCAN DFPT permittivity and Born charges with their ground state (7 atoms, 5×5×5 k-mesh, further k-points of its own for the field's response): 26 s on 16 vCPUs (AMD EPYC).", "r²SCAN+rVV10 single point with band energies, 2 runs (7 atoms, 5×5×5 k-mesh): 13 s (bands at 99 k-points) and 19 s (bands at 197 k-points) on 16 vCPUs (AMD EPYC).", "r²SCAN+rVV10 single point with band energies, 7 runs (7 atoms, 5×5×5 k-mesh): from 9 s (bands at 1 k-point) to 14 s (bands at 23 k-points) on 4 vCPUs (AMD EPYC), summing to 81 s.", "Together these used 98 vCPU-minutes."]}}